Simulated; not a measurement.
{"material": "amorphous SiO₂/largely crystalline HfO₂ with an oxide layer of 75% Ga and 25% Be", "family": "dipole layers between amorphous silica and largely crystalline hafnia", "design": {"dopant": "Be", "codopant": "Ga", "share": 75}, "added_cations_1e14_per_cm2": {"Be": 1.81, "Ga": 5.44}, "method": "Learned potentials made this structure. NEP89 quenched the two films, and PET-MAD relaxed them, and then, with every mass set to 25 u, melted the middle of the stack at 5000 K, held it at 3200 K for 4.5 ps, cooled it to 1400 K in 9 ps and then to 100 K, and relaxed it. r²SCAN at 500 eV (PAW, Γ point, dipole correction) then relaxed it for up to 12 steps, towards 0.12 eV/Å. Atoms tagged 0 stayed where the potentials put them, and those tagged 2 moved as one body. The undoped stacks' and crystalline oxides' values were calculated beforehand in the DFT code, with the same PAW files. A threshold shift is the vacuum step of a blank, which is the same stack with a layer of HfO₂, less this stack's.", "check_against_measurements": "This method missed its check: for six elements, differences between mean shifts were 0.32 V off, where 0.25 was allowed and predicting no change gives 0.44. That supports a large change's direction, and not its size. The other quantities are unchecked. No measured shift was compared for Be. No measured shift was compared for Ga.", "limits": "There is no silicon channel, gate metal or fixed charge, and the layer was put at the interface by hand. The potentials have no explicit long-range electrostatics. PET-MAD's energies favour large dipoles more than r²SCAN's do, so it probably exaggerates differences between layers. The slab's free faces can set its gap. The melt's height is fixed by an assumed volume for each oxide, which the added thickness mostly repeats.", "note": "This is one small glass. Its step scatters from glass to glass by 0.6 to 1.2 V, depending on the layer, so only the mean of many is a prediction. A state's shares are as the DFT code divides it among the atoms, and another division would give other shares.", "zero_of_the_shifts": "The blank only adds HfO₂ to HfO₂, which should shift nothing, yet its vacuum step lies 0.26 ± 0.05 V from that of the stack with no layer, for an unknown cause. So the zero of these shifts is unsure by about that much, and those from the blank were mostly more negative than the measured ones.", "threshold_shift_of_all_cells_V": {"mean": 0.163, "standard_error": 0.08, "cells": 128, "mean_from_the_stack_with_no_layer": 0.428}, "r2SCAN": {"vacuum_step_hafnia_less_silica_eV": -1.868, "slab_gap_eV": 4.175, "highest_filled_state_shares": {"O": 0.95, "Si": 0.03, "Hf": 0.0, "Ga": 0.02, "Be": 0.0}, "lowest_empty_state_shares": {"O": 0.39, "Si": 0.0, "Hf": 0.61, "Ga": 0.0, "Be": 0.0}, "threshold_shift_V": 0.502, "largest_force_left_eV_per_angstrom": 0.066, "dopants": {"Be": {"effective_coordination_number": 3.46, "oxygen_bond_angstrom": 1.591, "share_of_its_oxygens_on_Si": 0.17, "share_of_its_oxygens_on_Hf": 0.67}, "Ga": {"effective_coordination_number": 3.71, "oxygen_bond_angstrom": 1.83, "share_of_its_oxygens_on_Si": 0.55, "share_of_its_oxygens_on_Hf": 0.45}}, "Si_O_Si_bridges": 41, "oxygens_on_one_Si": 14, "O_O_bonds": 0}, "structure_from_the_learned_potentials": {"cell_angstrom": [10.5, 10.5, 28.0], "elements": "O O O O O Si Si O Si Si Si Si O O O O O O Si O O O Si O Si Si O Si Si O O O O O O Si O O O O Si O O O O Si Si Si O O O Si Si Si O O O O O O O Si O O O Si O O Si Si O O Hf O O O Hf Hf O O O O Hf O O Hf O O Hf O Hf O O O Hf O O O O O Hf Hf O O O O O O O Hf O O O O O O O Hf Hf Hf Hf O O O O O Hf O O Hf Hf O O Hf Hf O O Hf Hf O Hf Hf O O Ga O O Be O O O O Ga O O Be O Ga Ga O Ga Ga O", "tags": "0001110111010010110000111011001110100011000101001010110000100111100011111221121121211121112222111222211222222112111211222111222222121121121112211111111111111111111", "positions_angstrom": [[0.65, 7.372, 8.475], [7.923, 1.244, 8.704], [8.606, 9.774, 5.691], [3.15, 2.993, 13.173], [3.181, 10.049, 10.54], [7.708, 6.992, 9.86], [7.054, 9.508, 6.134], [6.443, 7.701, 10.611], [8.264, 2.797, 9.094], [5.246, 6.899, 11.363], [3.577, 5.791, 7.066], [3.674, 7.814, 13.915], [9.646, 9.429, 7.999], [1.666, 3.479, 5.139], [8.161, 5.668, 10.663], [0.365, 2.667, 7.237], [1.142, 3.287, 11.504], [3.295, 4.509, 10.955], [6.63, 6.561, 6.869], [2.725, 1.775, 6.761], [2.504, 6.864, 6.467], [7.392, 6.573, 8.314], [3.589, 2.728, 14.677], [0.76, 9.096, 10.239], [10.444, 2.205, 11.254], [6.426, 0.661, 8.441], [5.547, 0.51, 9.785], [7.129, 4.556, 11.264], [10.016, 9.482, 6.431], [9.395, 3.806, 5.366], [9.681, 2.72, 9.89], [7.125, 3.384, 10.121], [2.326, 8.108, 13.091], [0.58, 0.2, 6.248], [7.835, 2.639, 14.892], [1.262, 1.297, 7.25], [8.175, 3.65, 7.679], [7.003, 2.709, 5.44], [7.496, 4.021, 12.703], [3.935, 6.962, 10.429], [0.353, 3.848, 6.09], [1.536, 0.612, 8.679], [5.041, 6.431, 7.158], [3.607, 2.0, 10.862], [3.737, 4.37, 6.32], [10.034, 6.307, 14.646], [5.783, 1.675, 5.749], [3.136, 2.977, 5.755], [8.488, 5.932, 14.698], [4.432, 2.27, 5.022], [3.157, 1.317, 15.312], [7.929, 3.869, 6.093], [2.859, 5.79, 10.081], [1.66, 10.436, 10.147], [6.676, 9.743, 7.707], [6.801, 7.912, 5.964], [5.627, 1.62, 7.384], [6.175, 0.134, 5.307], [1.425, 6.273, 10.624], [0.434, 5.36, 6.707], [0.163, 8.031, 6.014], [10.23, 8.48, 9.174], [8.956, 7.986, 9.993], [5.721, 5.357, 11.453], [4.896, 7.517, 12.849], [0.928, 6.899, 6.92], [2.892, 5.455, 8.497], [7.207, 5.324, 5.982], [4.401, 0.579, 10.938], [2.756, 3.153, 11.62], [0.889, 0.889, 11.157], [5.037, 0.286, 12.391], [10.433, 0.714, 17.272], [1.581, 0.155, 20.965], [10.325, 8.26, 22.975], [6.87, 4.304, 19.061], [6.992, 5.71, 17.623], [3.328, 1.572, 21.448], [3.473, 6.641, 14.999], [10.383, 7.231, 19.331], [6.83, 0.202, 22.92], [4.175, 9.186, 14.738], [10.326, 6.82, 21.452], [4.799, 9.977, 17.513], [6.357, 0.491, 15.319], [8.592, 3.074, 18.871], [5.077, 7.935, 21.161], [3.309, 8.003, 19.424], [10.391, 5.731, 17.889], [6.834, 9.617, 19.051], [5.078, 9.408, 22.55], [8.588, 5.406, 20.966], [3.327, 0.202, 22.921], [8.574, 7.932, 21.164], [1.502, 8.564, 18.742], [10.282, 4.255, 19.301], [0.291, 3.038, 14.312], [6.824, 8.261, 22.978], [5.077, 2.686, 21.158], [6.829, 5.451, 22.92], [5.078, 4.157, 22.549], [1.482, 3.136, 18.985], [10.095, 7.897, 15.0], [10.33, 5.451, 22.925], [3.328, 5.453, 22.923], [3.328, 8.262, 22.976], [8.588, 0.155, 20.966], [1.58, 5.405, 20.966], [10.33, 0.2, 22.923], [8.671, 9.23, 15.064], [5.737, 2.312, 17.185], [8.578, 2.683, 21.163], [4.602, 4.452, 17.571], [1.852, 4.789, 17.915], [6.79, 1.774, 19.349], [1.577, 7.933, 21.165], [8.734, 4.481, 17.413], [3.314, 5.895, 16.809], [3.326, 6.822, 21.45], [6.825, 6.822, 21.452], [1.578, 9.407, 22.551], [2.915, 3.976, 15.562], [8.567, 1.541, 17.497], [3.329, 2.31, 19.318], [5.082, 0.159, 20.965], [10.329, 3.01, 22.972], [8.578, 9.406, 22.55], [6.826, 3.012, 22.974], [1.58, 2.683, 21.161], [1.58, 4.156, 22.55], [8.511, 8.473, 18.825], [3.33, 3.011, 22.975], [6.819, 7.11, 19.299], [5.194, 3.107, 18.965], [6.827, 1.573, 21.45], [10.414, 1.744, 19.281], [8.005, 9.407, 16.917], [8.581, 4.157, 22.55], [5.172, 8.394, 18.85], [8.641, 6.953, 17.503], [6.701, 0.5, 17.496], [10.329, 1.57, 21.449], [5.079, 5.408, 20.964], [0.97, 2.445, 17.106], [7.523, 4.44, 14.445], [9.329, 1.797, 12.339], [1.881, 10.056, 17.28], [6.446, 1.983, 14.988], [5.195, 2.946, 14.838], [6.404, 4.843, 15.898], [1.717, 7.188, 17.398], [5.028, 6.986, 17.431], [5.733, 9.95, 13.833], [9.773, 0.421, 15.265], [7.313, 9.063, 13.724], [5.428, 3.669, 16.312], [10.178, 9.629, 18.522], [1.304, 6.93, 12.24], [3.452, 10.294, 16.243], [0.343, 5.46, 15.851], [1.089, 3.708, 15.693], [9.392, 1.977, 14.124], [0.218, 5.986, 13.246]]}, "structure_after_r2SCAN": {"cell_angstrom": [10.5, 10.5, 28.0], "elements": "O O O O O Si Si O Si Si Si Si O O O O O O Si O O O Si O Si Si O Si Si O O O O O O Si O O O O Si O O O O Si Si Si O O O Si Si Si O O O O O O O Si O O O Si O O Si Si O O Hf O O O Hf Hf O O O O Hf O O Hf O O Hf O Hf O O O Hf O O O O O Hf Hf O O O O O O O Hf O O O O O O O Hf Hf Hf Hf O O O O O Hf O O Hf Hf O O Hf Hf O O Hf Hf O Hf Hf O O Ga O O Be O O O O Ga O O Be O Ga Ga O Ga Ga O", "tags": "0001110111010010110000111011001110100011000101001010110000100111100011111221121121211121112222111222211222222112111211222111222222121121121112211111111111111111111", "positions_angstrom": [[0.65, 7.372, 8.475], [7.923, 1.244, 8.704], [8.606, 9.774, 5.691], [3.099, 3.018, 13.05], [3.178, 10.113, 10.549], [7.734, 7.038, 9.831], [7.054, 9.508, 6.134], [6.494, 7.792, 10.559], [8.234, 2.811, 9.083], [5.28, 7.022, 11.305], [3.577, 5.791, 7.066], [3.656, 8.162, 13.725], [9.646, 9.429, 7.999], [1.666, 3.479, 5.139], [8.191, 5.711, 10.609], [0.365, 2.667, 7.237], [1.152, 3.336, 11.35], [3.366, 4.601, 10.938], [6.63, 6.561, 6.869], [2.725, 1.775, 6.761], [2.504, 6.864, 6.467], [7.392, 6.573, 8.314], [3.594, 3.026, 14.553], [0.8, 9.063, 10.294], [10.438, 2.27, 11.181], [6.426, 0.661, 8.441], [5.539, 0.523, 9.768], [7.149, 4.636, 11.23], [10.016, 9.482, 6.431], [9.395, 3.806, 5.366], [9.671, 2.75, 9.827], [7.112, 3.425, 10.122], [2.354, 8.551, 12.883], [0.58, 0.2, 6.248], [7.834, 2.983, 14.887], [1.262, 1.297, 7.25], [8.175, 3.65, 7.679], [7.003, 2.709, 5.44], [7.581, 4.153, 12.67], [3.999, 7.038, 10.33], [0.353, 3.848, 6.09], [1.536, 0.612, 8.679], [5.041, 6.431, 7.158], [3.553, 2.087, 10.688], [3.737, 4.37, 6.32], [10.043, 6.789, 14.441], [5.783, 1.675, 5.749], [3.136, 2.977, 5.755], [8.517, 6.326, 14.563], [4.432, 2.27, 5.022], [3.195, 1.67, 15.3], [7.929, 3.869, 6.093], [2.902, 5.864, 10.063], [1.662, 10.48, 10.157], [6.676, 9.743, 7.707], [6.801, 7.912, 5.964], [5.627, 1.62, 7.384], [6.175, 0.134, 5.307], [1.499, 6.357, 10.624], [0.434, 5.36, 6.707], [0.163, 8.031, 6.014], [10.245, 8.486, 9.163], [8.99, 8.02, 10.006], [5.768, 5.484, 11.472], [4.895, 7.759, 12.72], [0.928, 6.899, 6.92], [2.892, 5.455, 8.497], [7.207, 5.324, 5.982], [4.375, 0.696, 10.877], [2.757, 3.242, 11.501], [0.818, 0.897, 11.135], [5.001, 0.562, 12.344], [10.498, 1.113, 17.117], [1.645, 0.596, 20.761], [10.39, 8.701, 22.771], [6.91, 4.726, 18.823], [7.071, 6.133, 17.398], [3.393, 2.012, 21.244], [3.406, 6.994, 14.797], [10.447, 7.627, 19.137], [6.894, 0.643, 22.716], [4.194, 9.491, 14.608], [10.391, 7.261, 21.248], [4.864, 10.333, 17.35], [6.395, 0.839, 15.175], [8.646, 3.506, 18.66], [5.141, 8.376, 20.957], [3.377, 8.369, 19.23], [10.461, 6.157, 17.665], [6.897, 10.015, 18.887], [5.142, 9.849, 22.346], [8.653, 5.847, 20.762], [3.392, 0.643, 22.717], [8.639, 8.373, 20.96], [1.556, 8.957, 18.583], [10.346, 4.677, 19.084], [0.05, 3.682, 14.103], [6.888, 8.702, 22.774], [5.142, 3.127, 20.954], [6.893, 5.892, 22.716], [5.142, 4.598, 22.345], [1.537, 3.55, 18.757], [10.088, 8.347, 14.944], [10.395, 5.892, 22.721], [3.392, 5.894, 22.719], [3.393, 8.703, 22.772], [8.653, 0.596, 20.762], [1.644, 5.846, 20.762], [10.394, 0.641, 22.719], [8.716, 9.696, 14.882], [5.818, 2.707, 16.99], [8.642, 3.124, 20.959], [4.57, 4.789, 17.342], [1.896, 5.194, 17.693], [6.841, 2.196, 19.162], [1.641, 8.374, 20.961], [8.802, 4.89, 17.191], [3.336, 6.286, 16.606], [3.39, 7.263, 21.246], [6.89, 7.263, 21.248], [1.642, 9.848, 22.347], [2.892, 4.337, 15.298], [8.629, 1.927, 17.367], [3.379, 2.719, 19.126], [5.147, 0.6, 20.761], [10.394, 3.451, 22.768], [8.642, 9.847, 22.346], [6.89, 3.453, 22.77], [1.645, 3.124, 20.957], [1.644, 4.597, 22.346], [8.578, 8.886, 18.635], [3.394, 3.452, 22.771], [6.887, 7.509, 19.095], [5.242, 3.512, 18.747], [6.891, 2.014, 21.246], [10.499, 2.165, 19.086], [8.092, 9.829, 16.75], [8.646, 4.598, 22.346], [5.235, 8.765, 18.652], [8.709, 7.367, 17.315], [6.774, 0.894, 17.341], [10.394, 2.011, 21.245], [5.143, 5.848, 20.76], [0.966, 2.88, 16.87], [7.63, 4.781, 14.357], [9.343, 1.916, 12.3], [1.934, 10.438, 17.15], [6.438, 2.35, 14.884], [5.189, 3.302, 14.677], [6.417, 5.23, 15.718], [1.774, 7.601, 17.222], [5.073, 7.345, 17.237], [5.765, 10.246, 13.744], [9.86, 0.867, 15.135], [7.328, 9.362, 13.604], [5.446, 4.059, 16.124], [10.24, 10.037, 18.393], [1.251, 7.54, 11.898], [3.501, 10.606, 16.105], [0.426, 5.941, 15.606], [1.067, 4.14, 15.432], [9.355, 2.381, 14.024], [0.1, 6.702, 12.962]]}, "run_times": ["melt and quench of 2 cells with the learned potential PET-MAD, 64 runs (163 atoms): 2,956 to 6,486 s each on 4 vCPUs (AMD EPYC).", "r²SCAN relaxation, 128 runs (163 atoms): 114 to 1,093 s each on 16 vCPUs (AMD EPYC, Intel Xeon).", "HSE06 single point, 4 runs (163 atoms): 380 to 1,127 s each on 16 vCPUs (AMD EPYC, Intel Xeon)."]}